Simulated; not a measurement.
{"material": "amorphous SiO₂/largely crystalline HfO₂ with an oxide layer of 75% Ba and 25% Y", "family": "dipole layers between amorphous silica and largely crystalline hafnia", "design": {"dopant": "Ba", "codopant": "Y", "share": 25}, "added_cations_1e14_per_cm2": {"Ba": 5.44, "Y": 1.81}, "method": "Learned potentials made this structure. NEP89 quenched the two films, and PET-MAD relaxed them, and then, with every mass set to 25 u, melted the middle of the stack at 5000 K, held it at 3200 K for 4.5 ps, cooled it to 1400 K in 9 ps and then to 100 K, and relaxed it. r²SCAN at 500 eV (PAW, Γ point, dipole correction) then relaxed it for up to 12 steps, towards 0.12 eV/Å. Atoms tagged 0 stayed where the potentials put them, and those tagged 2 moved as one body. The undoped stacks' and crystalline oxides' values were calculated beforehand in the DFT code, with the same PAW files. A threshold shift is the vacuum step of a blank, which is the same stack with a layer of HfO₂, less this stack's.", "check_against_measurements": "This method missed its check: for six elements, differences between mean shifts were 0.32 V off, where 0.25 was allowed and predicting no change gives 0.44. That supports a large change's direction, and not its size. The other quantities are unchecked. No measured shift was compared for Ba. Measured with Y alone, in other stacks: −0.14 V for 0.1 nm of its oxide, and −0.22 V for 0.7 nm (Zheng et al., IEEE Transactions on Electron Devices, 2022).", "limits": "There is no silicon channel, gate metal or fixed charge, and the layer was put at the interface by hand. The potentials have no explicit long-range electrostatics. PET-MAD's energies favour large dipoles more than r²SCAN's do, so it probably exaggerates differences between layers. The slab's free faces can set its gap. The melt's height is fixed by an assumed volume for each oxide, which the added thickness mostly repeats.", "note": "This is one small glass. Its step scatters from glass to glass by 0.6 to 1.2 V, depending on the layer, so only the mean of many is a prediction. A state's shares are as the DFT code divides it among the atoms, and another division would give other shares.", "zero_of_the_shifts": "The blank only adds HfO₂ to HfO₂, which should shift nothing, yet its vacuum step lies 0.26 ± 0.05 V from that of the stack with no layer, for an unknown cause. So the zero of these shifts is unsure by about that much, and those from the blank were mostly more negative than the measured ones.", "threshold_shift_of_all_cells_V": {"mean": -1.22, "standard_error": 0.086, "cells": 128, "mean_from_the_stack_with_no_layer": -0.955}, "r2SCAN": {"vacuum_step_hafnia_less_silica_eV": -0.203, "slab_gap_eV": 4.062, "highest_filled_state_shares": {"O": 0.96, "Si": 0.0, "Hf": 0.04, "Ba": 0.0, "Y": 0.0}, "lowest_empty_state_shares": {"O": 0.53, "Si": 0.04, "Hf": 0.2, "Ba": 0.11, "Y": 0.12}, "threshold_shift_V": -0.747, "largest_force_left_eV_per_angstrom": 0.114, "dopants": {"Ba": {"effective_coordination_number": 6.25, "oxygen_bond_angstrom": 2.766, "share_of_its_oxygens_on_Si": 0.48, "share_of_its_oxygens_on_Hf": 0.61}, "Y": {"effective_coordination_number": 5.41, "oxygen_bond_angstrom": 2.243, "share_of_its_oxygens_on_Si": 0.58, "share_of_its_oxygens_on_Hf": 0.58}}, "Si_O_Si_bridges": 42, "oxygens_on_one_Si": 12, "O_O_bonds": 0}, "structure_from_the_learned_potentials": {"cell_angstrom": [10.5, 10.5, 30.0], "elements": "O O O O Si O O Si O O O Si O O Si O O Si O O O O O O O O O O Si O Si O Si O O Si O Si O O O O Si O Si O O Si O O Si Si Si O O Si O O O O O Si Si O Si Si O Si Si Si O O O O O O O O O O Hf Hf Hf Hf Hf O Hf O O Hf Hf O O O O O O O O Hf O O O Hf Hf O Hf O O Hf Hf O Hf O O Hf O O O O O O Hf O O Hf Hf Hf O O Hf Hf Hf O Hf O O O O O O O O O O Ba Ba O Y O Y Ba O O Ba O O O Ba O Ba", "tags": "01000010101100001000110010110110011101110110101010101000111111100011011021212121222121112212122222112212122111122221211112211211211122221111122111111111111111111", "positions_angstrom": [[1.927, 1.31, 7.893], [6.718, 7.805, 14.167], [3.949, 4.829, 6.121], [0.362, 1.265, 5.772], [1.901, 1.433, 6.26], [4.692, 8.739, 5.637], [5.934, 7.096, 11.834], [2.369, 4.428, 6.251], [3.191, 1.226, 11.032], [0.579, 6.617, 7.695], [1.451, 4.518, 11.895], [5.998, 6.717, 10.268], [9.398, 4.539, 7.472], [5.057, 4.369, 8.322], [8.849, 8.543, 6.317], [2.846, 0.21, 5.745], [2.619, 9.378, 12.055], [0.757, 1.27, 9.009], [10.086, 7.746, 5.596], [2.122, 8.178, 6.116], [8.152, 9.006, 10.61], [8.479, 7.002, 12.537], [7.41, 8.107, 5.684], [7.438, 3.297, 8.698], [5.366, 2.548, 10.251], [5.612, 6.641, 6.931], [4.935, 7.744, 9.584], [1.597, 8.651, 14.515], [5.364, 5.053, 6.891], [9.516, 3.424, 11.864], [2.385, 3.553, 15.387], [6.166, 9.104, 7.755], [8.04, 3.655, 7.221], [3.803, 2.663, 15.157], [0.022, 4.974, 9.779], [8.574, 7.899, 9.411], [9.86, 1.13, 8.204], [1.9, 0.289, 11.544], [0.177, 5.878, 13.97], [0.733, 2.579, 9.981], [2.357, 2.89, 5.698], [9.876, 7.437, 10.296], [6.961, 6.67, 13.037], [6.804, 4.389, 6.41], [4.791, 1.13, 10.899], [1.598, 4.3, 7.707], [4.147, 8.539, 14.077], [5.981, 8.136, 6.448], [5.419, 1.149, 12.381], [1.528, 5.65, 5.497], [5.458, 8.328, 15.047], [9.491, 1.085, 6.617], [6.04, 3.754, 9.421], [8.904, 10.156, 6.165], [3.611, 9.394, 7.943], [0.962, 7.053, 6.178], [2.552, 4.742, 14.242], [10.012, 9.02, 12.646], [7.386, 6.8, 9.446], [1.034, 0.073, 10.111], [5.913, 5.052, 10.445], [9.227, 8.146, 11.622], [1.514, 5.522, 13.194], [8.875, 8.168, 7.891], [4.966, 9.235, 8.834], [0.256, 5.11, 8.21], [2.466, 6.818, 12.794], [0.237, 3.833, 10.944], [3.306, 9.262, 6.344], [2.645, 8.376, 13.343], [5.212, 10.42, 9.893], [8.444, 2.309, 6.397], [2.549, 6.548, 24.441], [9.348, 10.458, 20.763], [2.545, 1.299, 24.444], [6.198, 4.938, 20.849], [6.046, 8.988, 24.5], [7.289, 1.611, 14.683], [4.294, 1.338, 22.49], [4.679, 7.456, 19.779], [9.547, 5.177, 22.97], [4.297, 2.592, 24.074], [0.798, 7.84, 24.072], [0.72, 6.382, 20.367], [7.796, 7.841, 24.072], [2.414, 10.344, 20.893], [9.481, 7.276, 17.907], [6.265, 4.43, 16.264], [7.796, 1.341, 22.489], [0.797, 2.59, 24.073], [9.16, 1.302, 18.99], [2.547, 8.989, 24.503], [0.286, 7.935, 16.62], [0.798, 4.062, 22.684], [0.793, 1.34, 22.488], [2.547, 3.74, 24.502], [9.546, 6.545, 24.442], [7.794, 6.591, 22.487], [4.447, 2.762, 19.035], [7.704, 0.407, 16.255], [6.045, 6.547, 24.442], [9.547, 3.736, 24.495], [5.742, 1.643, 17.002], [2.549, 10.427, 22.975], [7.902, 9.062, 19.914], [6.046, 1.298, 24.444], [6.047, 5.177, 22.971], [7.43, 7.648, 18.644], [0.407, 5.973, 18.47], [8.091, 4.118, 20.137], [0.612, 9.572, 20.013], [7.796, 9.314, 22.684], [6.047, 10.427, 22.974], [9.547, 8.985, 24.495], [6.047, 3.739, 24.499], [4.485, 5.6, 20.181], [4.295, 6.588, 22.485], [9.012, 9.863, 15.303], [2.522, 5.234, 20.733], [2.841, 4.231, 16.809], [7.959, 5.096, 18.477], [4.296, 4.062, 22.684], [4.296, 7.839, 24.072], [7.375, 10.488, 18.439], [6.001, 10.018, 20.672], [7.797, 2.592, 24.072], [5.681, 1.132, 18.991], [4.746, 3.5, 17.156], [4.297, 9.312, 22.685], [9.778, 2.96, 19.756], [6.649, 6.126, 17.276], [4.036, 9.217, 20.307], [9.548, 10.427, 22.972], [0.801, 9.313, 22.685], [2.547, 5.177, 22.972], [7.796, 4.063, 22.683], [9.624, 5.231, 20.92], [8.404, 6.63, 16.258], [9.058, 1.66, 17.024], [9.78, 7.856, 20.313], [9.537, 9.334, 18.471], [9.547, 1.295, 24.445], [0.796, 6.588, 22.487], [7.299, 2.287, 19.626], [5.902, 9.801, 15.569], [0.833, 0.342, 16.078], [4.616, 4.188, 12.639], [6.759, 5.174, 13.493], [5.242, 1.092, 14.536], [5.212, 7.322, 16.273], [9.876, 7.898, 14.646], [9.043, 0.99, 12.383], [4.173, 10.291, 18.732], [0.992, 2.831, 15.381], [2.564, 6.904, 17.035], [0.706, 0.712, 18.857], [1.058, 0.967, 12.689], [1.952, 8.039, 19.758], [1.91, 2.525, 20.239], [4.88, 5.316, 18.253], [8.788, 4.016, 15.009]]}, "structure_after_r2SCAN": {"cell_angstrom": [10.5, 10.5, 30.0], "elements": "O O O O Si O O Si O O O Si O O Si O O Si O O O O O O O O O O Si O Si O Si O O Si O Si O O O O Si O Si O O Si O O Si Si Si O O Si O O O O O Si Si O Si Si O Si Si Si O O O O O O O O O O Hf Hf Hf Hf Hf O Hf O O Hf Hf O O O O O O O O Hf O O O Hf Hf O Hf O O Hf Hf O Hf O O Hf O O O O O O Hf O O Hf Hf Hf O O Hf Hf Hf O Hf O O O O O O O O O O Ba Ba O Y O Y Ba O O Ba O O O Ba O Ba", "tags": "01000010101100001000110010110110011101110110101010101000111111100011011021212121222121112212122222112212122111122221211112211211211122221111122111111111111111111", "positions_angstrom": [[1.927, 1.31, 7.893], [6.998, 7.881, 14.056], [3.949, 4.829, 6.121], [0.362, 1.265, 5.772], [1.901, 1.433, 6.26], [4.692, 8.739, 5.637], [6.163, 7.143, 11.81], [2.369, 4.428, 6.251], [3.198, 1.243, 10.882], [0.579, 6.617, 7.695], [1.611, 4.57, 11.748], [6.064, 6.738, 10.265], [9.398, 4.539, 7.472], [5.057, 4.369, 8.322], [8.849, 8.543, 6.317], [2.846, 0.21, 5.745], [2.792, 9.393, 11.912], [0.757, 1.27, 9.009], [10.086, 7.746, 5.596], [2.122, 8.178, 6.116], [8.356, 9.027, 10.605], [8.78, 7.076, 12.479], [7.41, 8.107, 5.684], [7.438, 3.297, 8.698], [5.408, 2.567, 10.254], [5.612, 6.641, 6.931], [4.972, 7.753, 9.609], [1.915, 8.652, 14.409], [5.364, 5.053, 6.891], [9.692, 3.434, 11.966], [2.57, 3.591, 15.25], [6.166, 9.104, 7.755], [8.04, 3.655, 7.221], [3.926, 2.607, 15.082], [-0.004, 4.948, 9.772], [8.649, 7.895, 9.409], [9.86, 1.13, 8.204], [1.984, 0.281, 11.497], [0.506, 5.937, 13.866], [0.749, 2.58, 9.968], [2.357, 2.89, 5.698], [10.022, 7.421, 10.162], [7.262, 6.735, 12.951], [6.804, 4.389, 6.41], [4.795, 1.146, 10.859], [1.598, 4.3, 7.707], [4.44, 8.672, 13.876], [5.981, 8.136, 6.448], [5.383, 1.161, 12.351], [1.528, 5.65, 5.497], [5.696, 8.346, 14.894], [9.491, 1.085, 6.617], [6.048, 3.774, 9.417], [8.904, 10.156, 6.165], [3.611, 9.394, 7.943], [0.962, 7.053, 6.178], [2.834, 4.708, 14.048], [10.411, 9.012, 12.474], [7.445, 6.822, 9.44], [1.019, 0.08, 10.121], [5.96, 5.077, 10.431], [9.52, 8.174, 11.515], [1.807, 5.55, 13.043], [8.875, 8.168, 7.891], [4.966, 9.235, 8.834], [0.256, 5.11, 8.21], [2.782, 6.835, 12.665], [0.333, 3.847, 10.945], [3.306, 9.262, 6.344], [2.922, 8.401, 13.199], [5.253, 10.435, 9.864], [8.444, 2.309, 6.397], [2.757, 6.56, 24.176], [9.555, 10.469, 20.512], [2.753, 1.311, 24.179], [6.413, 4.964, 20.596], [6.254, 9.0, 24.234], [7.409, 1.569, 14.472], [4.502, 1.35, 22.224], [4.889, 7.479, 19.529], [9.755, 5.189, 22.704], [4.505, 2.603, 23.809], [1.006, 7.852, 23.806], [0.933, 6.383, 20.103], [8.004, 7.853, 23.806], [2.619, 10.364, 20.629], [9.699, 7.33, 17.698], [6.429, 4.431, 16.012], [8.004, 1.353, 22.224], [1.005, 2.602, 23.807], [9.37, 1.32, 18.747], [2.755, 9.001, 24.238], [0.517, 8.058, 16.464], [1.006, 4.074, 22.418], [1.001, 1.352, 22.222], [2.755, 3.752, 24.236], [9.754, 6.557, 24.176], [8.002, 6.602, 22.222], [4.65, 2.778, 18.836], [7.94, 0.41, 16.037], [6.253, 6.559, 24.176], [9.755, 3.748, 24.23], [5.931, 1.671, 16.785], [2.757, 10.439, 22.71], [8.093, 9.091, 19.664], [6.254, 1.31, 24.179], [6.255, 5.189, 22.705], [7.636, 7.646, 18.414], [0.614, 5.998, 18.21], [8.294, 4.113, 19.91], [0.827, 9.594, 19.769], [8.004, 9.326, 22.418], [6.255, 10.439, 22.709], [9.755, 8.997, 24.23], [6.255, 3.751, 24.233], [4.695, 5.628, 19.957], [4.503, 6.6, 22.219], [9.254, 9.938, 15.003], [2.723, 5.255, 20.468], [3.036, 4.312, 16.638], [8.137, 5.05, 18.234], [4.504, 4.074, 22.419], [4.504, 7.851, 23.806], [7.564, 10.512, 18.19], [6.199, 10.046, 20.418], [8.005, 2.603, 23.807], [5.886, 1.151, 18.769], [4.937, 3.53, 16.973], [4.505, 9.324, 22.42], [9.996, 2.972, 19.507], [6.878, 6.105, 17.047], [4.234, 9.234, 20.042], [9.756, 10.439, 22.707], [1.009, 9.325, 22.42], [2.755, 5.188, 22.706], [8.004, 4.075, 22.417], [9.837, 5.244, 20.65], [8.65, 6.663, 16.049], [9.271, 1.686, 16.777], [10.003, 7.869, 20.013], [9.692, 9.395, 18.23], [9.755, 1.307, 24.179], [1.004, 6.6, 22.222], [7.514, 2.287, 19.401], [6.139, 9.766, 15.53], [1.071, 0.395, 15.835], [5.07, 4.086, 12.785], [7.144, 5.235, 13.402], [5.348, 1.003, 14.508], [5.388, 7.266, 16.031], [10.169, 7.925, 14.495], [9.201, 0.93, 12.391], [4.386, 10.296, 18.462], [1.148, 2.932, 15.24], [2.788, 6.983, 16.86], [0.915, 0.723, 18.607], [1.24, 0.95, 12.718], [2.174, 8.062, 19.497], [2.105, 2.552, 20.008], [5.119, 5.335, 18.04], [9.117, 4.005, 14.854]]}, "run_times": ["melt and quench of 2 cells with the learned potential PET-MAD, 64 runs (161 atoms): 1,936 to 6,638 s each on 4 vCPUs (AMD EPYC, Intel Xeon).", "r²SCAN relaxation, 128 runs (161 atoms): 107 to 960 s each on 16 vCPUs (AMD EPYC, Intel Xeon).", "HSE06 single point, 4 runs (161 atoms): 423 to 945 s each on 16 vCPUs (AMD EPYC, Intel Xeon)."]}